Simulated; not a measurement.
{"what": "the C 1s and Si 2p XPS lines at a defect", "defect": "a dangling bond on C, backed by three Si", "place": "1.4 Å into the 4H-SiC from interface 2, 4H-SiC(1-100) under SiO₂", "stack": "SiO₂ on 4H-SiC(1-100)", "series": ["XPS lines: the dangling bonds of one stack, in a stack of SiO₂ on 4H-SiC(1-100)"], "model": "The clean cell has 265 atoms and is 12.3 × 10.1 Å in the plane. It repeats 13 Å of 4H-SiC and 12 Å of amorphous SiO₂, with no vacuum. In the plane the 4H-SiC has r²SCAN's lattice constant (a = 3.078 Å). The film is one small, fully bonded network of about 2.2 g/cm³, which stands in for the glass. Interface 1 has seven Si–O, four C–Si and three C–O bonds to the film. Interface 2 has seven Si–O, five C–Si and two C–O bonds to the film. The cell is one of 48 networks that were annealed by switching bonds under a model of springs, with four H atoms on chosen sorts of site. The learned potential PET-MAD relaxed the lowest, and r²SCAN chose among eight for a low energy, a clean gap, a small field in the channel and a usual density. The cell was aged until 47 anneals and pushes with PET-MAD proposed nothing that r²SCAN put 0.01 eV lower. r²SCAN then relaxed its atoms and its period. A real interface has many local structures, and this is only one.", "method": "XPS binding energies by ΔSCF in VASP 6.6.1, with plane waves to 420 eV and PAW potentials, in the screened hybrid HSE06, the meta-GGA r²SCAN and the GGA PBEsol, each self-consistent. A binding energy is the total energy with one core electron taken from one atom, less the ground state's, with the atoms held. The valence electrons relax about the hole. The hole is spherical and has no spin, and the other core electrons are frozen, so there are no multiplets, spin–orbit splittings, satellites or widths. The structures were relaxed beforehand in our DFT code's HSE06. The runs have the one k-point (¼, ¼, ¼). The electron leaves the cell, and the hole's periodic images are removed by this study's own solution of Komsa and Pasquarello's model, with the layers' calculated optical permittivities. That leaves a lone hole at its nearest interface, with the thick layer on each side going on for ever, and with any layer of under 8.5 Å between them as it is. No layer has free carriers. The defect has the lowest form that a search found near its site, from starts that were built by rule or proposed by learned potentials. It's named as it was built, and its bonds show what it became. Only a few of the added and near atoms have a hole. Most near ones were picked for a bond to an added atom or for the largest change of their potential in our DFT code, so they aren't typical. Each charge has the spin that a search for lower electronic states found in our DFT code, and keeps it with the hole. Of the charges that stayed at the defect, those given are up to three that HSE06 has lowest as the Fermi level crosses the gap of 4H-SiC, with the one at its top, and the neutral one of a bare O vacancy. None under −4 was tried, and those over +4 only for some impurities and added protons. The defect's own images are removed by that model too, with static permittivities, and its cell is lined up with the clean stack at the far atoms. The PAW files are C, H, O and Si_GW. VASP's warning from BRMIX comes once, as a charged cell's run starts from neutral atoms' densities, and is harmless there. Where mixing didn't settle, a run went on by direct minimisation, and any error from FEXCP is that first try's.", "known_errors": "Against measurements, this study's HSE06 values (r²SCAN's at metals) were off on average by 0.32 eV (28.4%) in 55 shifts of atoms at interfaces or defects (with the right sign in 50 of the 51 of 0.3 eV or more), 0.33 eV (12.1%) in 16 shifts between layers (with the right sign in 16 of the 16 of 0.3 eV or more) and 0.42 eV (42% of a typical shift of 1 eV) in 38 lines counted from another element's or from a metal's Fermi level. Our marks are 25% with nine right signs in ten for each of the first two groups, and 0.5 eV for the third. By those, the first misses. Without GeO₂'s values, whose miss led us to change Ge's PAW file, the first group was 0.29 eV (26.6%) off, and the first misses. 49 more measured values have no calculated one. A measured peak's assignment to a bonding is itself often inferred, and some were measured on another shell, as Ga's and Ge's 3d. Of the shifts in the first two groups, Si's 36 were 0.20 eV (10.8%) off. As a test of the frozen core, HSE06's shifts between gas molecules were set against all-electron ΔSCF in PySCF: C 1s was, on average over 6 shifts, 0.09 eV (2%) off, mostly too large; Si 2p was, on average over 5 shifts, 0.26 eV (12%) too large. In r²SCAN, a cell of twice the area moved six shifts in three clean stacks by up to 0.04 eV (4% of a shift of 1 eV), and a 4 × 4 mesh of k-points by up to 0.01. A shift between two layers includes this model's interface dipole. Its error can only be judged from the band offsets, which have the functional's own error too. Over this study's defects the size checks average 0.02, 0.03 and 0.07 eV at charges 0, ±1 and ±2 (about 9, 3 and 6% of the initial-state changes), though far-reaching forms have none. At ±3 and ±4, where few have one, the correction for the defect's images averages 0.4 eV (25%). No higher charge has one, so those are the least sure. ", "notes": ["An unpaired electron splits the lines of the atoms that it lies on, and the values are of the mean.", "No value is given where it wasn't run, as r²SCAN's hole had drawn electrons into an empty level. That is so in HSE06 for C19 in charge 0.", "No value is given where the hole pulls an empty level under the filled ones, and draws electrons into it, which sudden photoemission need not do. That is so in r²SCAN and PBEsol for C19 in charge 0.", "No value is given where the far atoms' levels don't move as a lone hole would move them, so that its images can't be removed. That is so in PBEsol for Si17 in charge 0."], "conventions": "A shift is positive where the binding energy is higher, and counts from a layer's mean line in the clean stack: C 1s and Si 2p from that of the 4H-SiC. A mean line is that of the layer's regular inner atoms, with their mean initial state and the mean screening of up to three of them. A shift's initial-state part is that of the core's Kohn–Sham level in the ground state, and its final-state part is the rest, which comes from how the hole is screened. Each binding energy is calculated as a difference from the same line in a gas, and put on an absolute scale by the measured C 1s at 290.91 eV in CH₄ (as given in Huang, J. Chem. Theory Comput., 20, 7990, 2024) and Si 2p at 107.3 eV in SiH₄ (as given in Ozaki, arXiv:1607.05544, 2016). A shift uses no measured value. The valence edge of 4H-SiC is its bulk's, at the layer's middle in the clean stack, in each functional's own bands, and a crystal's includes spin–orbit coupling. Its distance from this cell's last filled level is our DFT code's, with r²SCAN's for PBEsol. A measurement from the Fermi level is higher by that level's height over the edge. An IAO charge is an atom's charge in our DFT code's intrinsic atomic orbitals, in HSE06, without the hole. Atoms keep their numbers in the clean stack. A depth counts from the plane that divides two layers, which an interface's own atoms can lie on either side of. Both interfaces are 4H-SiC(1-100) under SiO₂. Added atoms follow the last. A change is an atom's binding energy with the defect, less its own in the clean stack. Places in Å count from the defect's centre, with z across the layers. A size check is what a cell of twice the area, relaxed again, would add to a line's initial-state part, going by the potential at that atom in our DFT code's HSE06. The values don't include it.", "mean_lines_of_the_clean_stack": [{"line": "Si 2p", "layer": "4H-SiC", "inner_atoms": 40, "of_which_a_hole_counts_in_the_mean": 1, "shift_eV": "the zero", "Si 2p binding energy from the valence edge of 4H-SiC, eV": {"HSE06": 99.23, "r²SCAN": 99.6, "PBEsol": 99.8}, "standard_deviation_of_their_initial_state_shifts_in_PBEsol_eV": 0.05, "slope_of_the_layer's_initial_state_shifts_along_z_in_PBEsol_eV_per_nm": 0.02, "part of the line that is screening by the other layers, in the continuum model, eV": 0.04}, {"line": "C 1s", "layer": "4H-SiC", "inner_atoms": 40, "of_which_a_hole_counts_in_the_mean": 1, "shift_eV": "the zero", "C 1s binding energy from the valence edge of 4H-SiC, eV": {"HSE06": 281.51, "r²SCAN": 281.82, "PBEsol": 282.28}, "standard_deviation_of_their_initial_state_shifts_in_PBEsol_eV": 0.06, "slope_of_the_layer's_initial_state_shifts_along_z_in_PBEsol_eV_per_nm": 0.02, "part of the line that is screening by the other layers, in the continuum model, eV": 0.04}, {"line": "Si 2p", "layer": "amorphous SiO₂", "inner_atoms": 17, "of_which_a_hole_counts_in_the_mean": 3, "shift_eV": {"HSE06": 2.61, "r²SCAN": 2.68, "PBEsol": 2.49}, "Si 2p binding energy from the valence edge of 4H-SiC, eV": {"HSE06": 101.84, "r²SCAN": 102.28, "PBEsol": 102.3}, "standard_deviation_of_their_initial_state_shifts_in_PBEsol_eV": 0.27, "slope_of_the_layer's_initial_state_shifts_along_z_in_PBEsol_eV_per_nm": 0.3, "part of the line that is screening by the other layers, in the continuum model, eV": -0.21}], "the_same_atoms_in_the_clean_stack": [{"atom": "C19", "place": "1.2 Å into the 4H-SiC from interface 2", "bonds_angstrom": {"H163": 1.098, "Si17": 1.87, "Si26": 1.871, "Si25": 1.872}, "iao_charge": -1.0, "C 1s shift, eV": {"HSE06": 0.22, "r²SCAN": 0.26, "PBEsol": 0.19}, "parts_of_PBEsol's_shift_eV": {"initial_state": -0.19, "final_state": 0.38}}, {"atom": "Si17", "place": "1.1 Å into the 4H-SiC from interface 2", "bonds_angstrom": {"C19": 1.87, "C36": 1.892, "C2": 1.892, "C5": 1.918}, "iao_charge": 1.07, "Si 2p shift, eV": {"HSE06": 0.13, "r²SCAN": 0.13, "PBEsol": 0.14}, "parts_of_PBEsol's_shift_eV": {"initial_state": 0.01, "final_state": 0.13}}], "with_the_defect": [{"charge": "0", "net_spin_moment_mu_B": 1, "hirshfeld_spins_in_dft's_HSE06": {"C19": 0.6}, "Fermi levels at which our DFT code's HSE06 has it lowest of the charges that stayed at the defect, in eV over the valence edge of 4H-SiC where that layer comes nearest, in a gap of 3.13 eV": [0.0, 1.71], "place": "1.4 Å into the 4H-SiC from interface 2", "atoms_with_a_hole": [{"atom": "C19", "which": "0.0 Å from the defect's centre", "place": "1.4 Å into the 4H-SiC from interface 2", "bonds_angstrom": {"Si17": 1.842, "Si26": 1.844, "Si25": 1.847}, "bond_angles_degrees": [115, 115, 116], "iao_charge": -0.83, "size_check_eV": 0.0}, {"atom": "Si17", "which": "1.8 Å from the defect's centre", "place": "1.1 Å into the 4H-SiC from interface 2", "bonds_angstrom": {"C19": 1.842, "C2": 1.887, "C36": 1.9, "C5": 1.911}, "iao_charge": 1.06, "Si 2p shift, eV": {"HSE06": 0.09, "r²SCAN": 0.06}, "change_eV": {"HSE06": -0.05, "r²SCAN": -0.07}, "size_check_eV": 0.0}], "near_atoms_angstrom": {"C19": [0.0, 0.0, 0.0], "Si17": [0.01, -1.83, -0.22], "Si26": [1.56, 0.72, 0.67], "Si25": [-1.56, 0.71, 0.69], "C36": [0.01, -2.44, 1.58], "C51": [1.55, 0.07, 2.46], "C44": [-1.55, 0.07, 2.48], "C2": [-1.56, -2.39, -1.11], "C28": [1.5, 2.61, 0.65], "C27": [-1.52, 2.6, 0.68], "C5": [1.56, -2.38, -1.2], "C12": [-3.13, 0.07, -0.15], "C20": [3.13, 0.09, -0.19], "Si13": [-0.02, 3.29, -0.24], "O264": [2.03, 0.17, -2.68], "Si49": [1.56, -1.82, 2.43], "Si59": [0.0, 0.69, 3.34]}, "PBEsol's initial-state changes of the near atoms' lines, with no hole, eV": {"C19 1s": 0.41, "Si17 2p": -0.07, "Si26 2p": -0.05, "Si25 2p": -0.05, "C36 1s": 0.04, "C51 1s": 0.06, "C44 1s": 0.06, "C2 1s": -0.01, "C28 1s": 0.0, "C27 1s": 0.0, "C5 1s": -0.01, "C12 1s": 0.0, "C20 1s": -0.01, "Si13 2p": -0.01, "O264 1s": -0.06, "Si49 2p": 0.01, "Si59 2p": 0.01}}, {"charge": "−1", "net_spin_moment_mu_B": 0, "Fermi levels at which our DFT code's HSE06 has it lowest of the charges that stayed at the defect, in eV over the valence edge of 4H-SiC where that layer comes nearest, in a gap of 3.13 eV": [1.72, 3.13], "place": "1.2 Å into the 4H-SiC from interface 2", "atoms_with_a_hole": [{"atom": "C19", "which": "0.0 Å from the defect's centre", "place": "1.2 Å into the 4H-SiC from interface 2", "bonds_angstrom": {"Si17": 1.793, "Si26": 1.795, "Si25": 1.795}, "bond_angles_degrees": [111, 112, 112], "iao_charge": -1.2, "C 1s shift, eV": {"HSE06": -2.17, "r²SCAN": -2.12, "PBEsol": -1.99}, "parts_of_PBEsol's_shift_eV": {"initial_state": -1.93, "final_state": -0.06}, "change_eV": {"HSE06": -2.39, "r²SCAN": -2.39, "PBEsol": -2.18}, "parts_of_PBEsol's_change_eV": {"initial_state": -1.75, "final_state": -0.43}, "size_check_eV": 0.02}, {"atom": "Si17", "which": "1.8 Å from the defect's centre", "place": "1.1 Å into the 4H-SiC from interface 2", "bonds_angstrom": {"C19": 1.793, "C2": 1.91, "C36": 1.925, "C5": 1.937}, "iao_charge": 1.06, "Si 2p shift, eV": {"HSE06": -0.87, "r²SCAN": -0.86, "PBEsol": -0.79}, "parts_of_PBEsol's_shift_eV": {"initial_state": -0.88, "final_state": 0.09}, "change_eV": {"HSE06": -1.0, "r²SCAN": -0.99, "PBEsol": -0.93}, "parts_of_PBEsol's_change_eV": {"initial_state": -0.89, "final_state": -0.04}, "size_check_eV": 0.01}], "near_atoms_angstrom": {"C19": [0.0, 0.0, 0.0], "Si17": [0.01, -1.79, -0.07], "Si26": [1.49, 0.63, 0.77], "Si25": [-1.48, 0.62, 0.79], "C51": [1.56, 0.02, 2.6], "C36": [0.01, -2.51, 1.72], "C2": [-1.55, -2.44, -0.96], "C44": [-1.56, 0.01, 2.62], "C27": [-1.51, 2.53, 0.83], "C28": [1.51, 2.55, 0.8], "C5": [1.56, -2.43, -1.04], "C12": [-3.12, 0.01, 0.0], "C20": [3.12, 0.03, -0.04], "Si13": [-0.02, 3.21, -0.1], "O264": [2.07, 0.11, -2.59], "Si182": [1.53, -1.44, -2.66], "Si178": [-1.51, -1.58, -2.62]}, "PBEsol's initial-state changes of the near atoms' lines, with no hole, eV": {"C19 1s": -1.75, "Si17 2p": -0.89, "Si26 2p": -0.85, "Si25 2p": -0.86, "C51 1s": -0.59, "C36 1s": -0.6, "C2 1s": -0.57, "C44 1s": -0.6, "C27 1s": -0.55, "C28 1s": -0.55, "C5 1s": -0.58, "C12 1s": -0.54, "C20 1s": -0.53, "Si13 2p": -0.48, "O264 1s": -0.65, "Si182 2p": -0.55, "Si178 2p": -0.55}}], "agreement_of_the_functionals_on_the_changes": {"margin": 0.1, "all methods": {"on_each_atom's_sign": {"agree": 2, "disagree": 0, "too_close_to_tell": 1}, "on_each_pair's_order": {"agree": 3, "disagree": 0}}, "r²SCAN against HSE06": {"on_each_atom's_sign": {"agree": 2, "disagree": 0, "too_close_to_tell": 1}, "on_each_pair's_order": {"agree": 3, "disagree": 0}, "mean_difference": -0.00333, "mean_absolute_difference_as_percent_of_the_mean_size": 0.9, "mean_absolute_difference_in_changes_between_atoms_as_percent_of_their_mean_size": 1.3}, "PBEsol against HSE06": {"on_each_atom's_sign": {"agree": 2, "disagree": 0}, "on_each_pair's_order": {"agree": 1, "disagree": 0}, "mean_difference": 0.14, "mean_absolute_difference_as_percent_of_the_mean_size": 8.3, "mean_absolute_difference_in_changes_between_atoms_as_percent_of_their_mean_size": 10.1}}, "median minutes for one hole on 32 CPUs, with each functional starting from the last one's orbitals": {"PBEsol": 2.6, "r²SCAN": 3.5, "HSE06": 17.0}, "run_times": ["single points of the ground state in VASP, in PBEsol, then r²SCAN, then HSE06, 3 runs (264 to 265 atoms): 1,770 to 2,313 s each on 32 vCPUs (AMD EPYC).", "single points with a core hole in VASP, in PBEsol, then r²SCAN, then HSE06, 10 runs (264 to 265 atoms): 969 to 2,475 s each on 32 vCPUs (AMD EPYC, Intel Xeon).", "single points with a core hole in VASP, in PBEsol, then r²SCAN (264 atoms): 1,962 s on 32 vCPUs (AMD EPYC)."]}